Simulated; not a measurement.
{"formula": "NaLi3FeH6", "space_group": "R-3m", "property": "electric field gradients and quadrupole couplings", "method": {"name": "r²SCAN", "program": "dft", "known_error": "In our tests on 74 crystals, 83 quadrupole couplings of various elements lay typically 10% from the measured ones, and within 25% four times in five, though small ones can be far off."}, "notes": ["The gradients are for atoms at rest. Vzz is the tensor's principal value of largest size. A coupling is the size of eQVzz/h, for the isotope's tabulated quadrupole moment Q (Stone, IAEA, INDC(NDS)-0833, 2021).", "Our tests had no ²H.", "The remaining notes are on the crystal's structure and ground state.", "The gap in r²SCAN is typically 20 to 30% too narrow, by our tests."], "values": {"sites": {"Na": {"Vzz_1e21_V_per_m2": -2.67, "asymmetry": 0.0, "Vzz_axis": "along c", "isotope": "23Na", "quadrupole_coupling_size_MHz": 6.7, "highest_NQR_line_MHz": 3.35}, "Li": {"Vzz_1e21_V_per_m2": -0.35, "asymmetry": 0.27, "isotope": "7Li", "quadrupole_coupling_size_MHz": 0.343, "highest_NQR_line_MHz": 0.174}, "Fe": {"Vzz_1e21_V_per_m2": -0.36, "asymmetry": 0.0}, "H": {"Vzz_1e21_V_per_m2": 0.75, "asymmetry": 0.31, "isotope": "2H", "quadrupole_coupling_size_MHz": 0.052, "highest_NQR_line_MHz": 0.043}}}, "structure": {"cell": {"a": 7.733, "c": 5.932}, "sites": [["Na", "3a", 0, 0, 0], ["Li", "9e", 0.5, 0, 0], ["Fe", "3b", 0, 0, 0.5], ["H", "18h", 0.0997, 0.9003, 0.6517]], "relaxed_in": "r²SCAN", "starting_structure": "a calculated one, made by putting other elements into a structure from the Materials Project or the Crystallography Open Database and relaxing it with the learned potential PET-OMat"}, "ground_state": {"method": "r²SCAN", "program": "dft", "energy_above_hull_meV_per_atom": 0, "magnetic_order": "none"}, "run_times": {"this_property": ["r²SCAN single point with electric field gradients (11 atoms, 448 k-points): 15 s on 4 vCPUs (Intel Xeon)."]}}